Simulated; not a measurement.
{"formula": "Mg5NpN5", "space_group": "C2/m", "property": "relaxed structure and formation energy", "method": {"name": "r²SCAN", "program": "dft", "known_error": "On compounds of Pa to Cm in our tests, with or without rVV10, it missed over 50 measured formation enthalpies by 0.07 to 0.08 eV per atom and 147 volumes by 2.2% on average."}, "notes": ["A learned potential took the relaxation's first steps, and DFT finished it. No distortion of lower symmetry was looked for, except any that an order of spins or orbitals brings, so the crystal may be unstable against one.", "The values with spin–orbit coupling rest on a further run, with no atom moved and the spins started along c. All the others leave it out. With Pa to Cm we haven't tested the coupling's effect on the formation energy against measurement, and it can differ much between functionals and between programs.", "The hull is built from a list of measured and predicted phases of these elements, in the same method. Most of those were relaxed by a learned potential and then loosely by DFT, which in a few left the potential's cell as it was.", "In our tests the cohesive energies of Th to Cm missed by up to 1 eV per atom.", "A label such as Mg1 counts that element's sites, in the structure's order.", "The formation energy is relative to hcp Mg, α-Np and N₂ molecules.", "Our list of phases has no other structure of this formula, so none was compared.", "A partly filled 5f shell has several states in r²SCAN, and a calculation can end in one that is up to 0.1 eV per atom above the lowest, with another gap and another ranking of the magnetic orders.", "The moments on neptunium are the spins alone, without the orbital moment, which opposes the spin and is usually as large or larger. The real moments on neptunium, and their order, may be quite different, or they may vanish.", "Neptunium has no stable isotope, so this crystal is radioactive.", "With spin–orbit coupling a gap in r²SCAN is usually too narrow, so it needn't be nearer the real one than the gap without.", "r²SCAN can choose the wrong magnetic order, or give one to a crystal that really has none."], "structure": {"cell": {"a": 10.067, "b": 4.451, "c": 6.254, "beta": 108.74}, "sites": [["Mg", "2a", 0, 0, 0], ["Mg", "4i", 0.312, 0, 0.1649], ["Mg", "4i", 0.3258, 0, 0.656], ["Np", "2c", 0, 0, 0.5], ["N", "2d", 0, 0.5, 0.5], ["N", "4i", 0.1535, 0, 0.3316], ["N", "4i", 0.1645, 0, 0.8252]], "relaxed_in": "r²SCAN", "before_relaxation": {"source": "a calculated one from the Alexandria database", "space_group": "C2/m", "cell": {"a": 10.169, "b": 4.468, "c": 6.289, "beta": 108.75}, "sites": [["Mg", "2a", 0, 0, 0], ["Mg", "4i", 0.3117, 0, 0.1654], ["Mg", "4i", 0.3254, 0, 0.6543], ["Np", "2c", 0, 0, 0.5], ["N", "2d", 0, 0.5, 0.5], ["N", "4i", 0.1532, 0, 0.3316], ["N", "4i", 0.1649, 0, 0.8253]]}}, "values": {"formation_energy_eV_per_atom": -1.073, "energy_above_hull_meV_per_atom": 44, "cohesive_energy_eV_per_atom": 4.42, "band_gap_eV": 0.61, "gap_is_direct": false, "least_direct_gap_eV": 0.66, "density_g_per_cm3": 5.36, "volume_Å3_per_atom": 12.06, "magnetic_order": "antiferromagnetic", "kind_of_order_is_decided_in_this_method": true, "net_moment_μB_per_formula_unit": 0.0, "formation_energy_with_spin_orbit_eV_per_atom": -1.096, "band_gap_with_spin_orbit_eV": 0.41, "dimensions_of_bonding": 3, "is_polar": false, "nearest_neighbours_Å": {"Np–N": 2.13, "Mg–N": 2.15}, "neighbours": {"Mg1": "4 N (2 at 2.15 and 2 at 2.26 Å) [MgN₄ square, angles 87 to 93°]", "Mg2 and Mg3": "5 N at 2.17 to 2.33 Å [MgN₅ square pyramid]", "Np": "6 N (2 at 2.13, 2 at 2.17 and 2 at 2.23 Å) [NpN₆ octahedron]", "N1": "2 Np at 2.23 Å and 4 Mg (2 at 2.26 and 2 at 2.33 Å)", "N2 and N3": "1 Np at 2.13 to 2.17 Å and 5 Mg at 2.15 to 2.26 Å"}, "shortest_distances_of_other_pairs_Å": {"Mg–Mg": 2.97, "Mg–Np": 3.11}, "lowest_mixture_of_other_formulas": [{"formula": "Mg3NpN4", "space_group": "I4/mmm", "share_of_atoms": 0.485, "formation_energy_eV_per_atom": -1.246, "structure_is_by_analogy": true}, {"formula": "Mg3N2", "space_group": "Ia-3", "share_of_atoms": 0.455, "formation_energy_eV_per_atom": -0.922, "structure_is_from": "the Materials Project"}, {"formula": "NpN", "space_group": "Fm-3m", "share_of_atoms": 0.061, "formation_energy_eV_per_atom": -1.555, "structure_is_from": "the Materials Project"}], "energy_above_that_mixture_meV_per_atom": 44}, "notes_on_the_results": {"notes": ["Through its 4 N, Mg1 shares edges with 2 Mg and 2 Np, and corners with 12 Mg (Mg–N–Mg 94 to 180°). Through its 5 N, Mg2 shares edges with 6 Mg and 2 Np, and corners with 7 Mg (Mg–N–Mg 94 to 180°) and 2 Np. Through its 5 N, Mg3 shares edges with 5 Mg and 3 Np, and corners with 9 Mg (Mg–N–Mg 94 to 180°). Through its 6 N, Np shares edges with 12 Mg, and corners with 4 Mg and 2 Np (Np–N–Np 180°).", "Its gap is called direct or indirect in the zone of the magnetic cell, which is twice as large as the crystal's primitive cell and folds its bands. r²SCAN puts the filled 5f levels of neptunium too high and the empty ones too low, so the real gap may be much wider than r²SCAN's.", "Spin–orbit coupling changes the gap by at most a third, and on average narrows the direct gaps by under a third of the least one, so the bands are taken not to be inverted by it."]}, "run_times": {"relaxation_and_ground_state": ["The learned potential PET-OMat, first guess at the structure, which DFT may not use (11 atoms): 7 s on 4 vCPUs (Intel Xeon).", "r²SCAN single point, 3 runs (11 atoms): from 17 s to 22 s (both of those: 72 k-points, spin-polarised) on 4 vCPUs (Intel Xeon), summing to 58 s.", "r²SCAN single point, 18 runs (spin-polarised): from 10 s (11 atoms, 288 k-points, light settings) to 3.2 min (22 atoms, 144 k-points, light settings) on 16 vCPUs, summing to 17 min.", "r²SCAN relaxation, 3 runs (spin-polarised, 6 steps): from 70 s (11 atoms, 288 k-points) to 3.0 min (22 atoms, 72 k-points) on 16 vCPUs (Intel Xeon), summing to 5.7 min.", "r²SCAN single point with band energies, 4 runs (22 atoms, spin-polarised): from 19 s (48 k-points, bands at 14 k-points) to 2.3 min (160 k-points, bands at 52 k-points) on 16 vCPUs, summing to 6.0 min.", "r²SCAN+SOC single point with band energies, 2 runs (22 atoms, 48 k-points): 3.8 min (bands at 14 k-points) and 23 min (with a search for the band edges over many further k-points) on 16 vCPUs (Intel Xeon).", "Together these used 15 vCPU-hours."]}}